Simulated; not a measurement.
{"formula": "Tl2Mg3Br8", "space_group": "C2/m", "property": "refractive index and optical absorption", "method": {"name": "r²SCAN+rVV10 by independent particles, moved to HSE06's gap, without excitons, local fields, phonons or spin–orbit coupling", "program": "dft", "known_error": "In our tests on 54 crystals with direct gaps over 1.2 eV, it missed the refractive index measured below the gap by 3% on average, while Abbe numbers were about a quarter too high, and absorption near the edge was often only half the measured."}, "notes": ["If p, d or f levels of Tl form a band edge, spin–orbit coupling mixes them, which can shrink the spread between polarisations.", "The onsets share the error of HSE06's gap. In our tests on ten halides of Tl or Pb, HSE06 without spin–orbit coupling missed the measured gap by 0.3 eV on average, either way.", "In our tests on five halides of Tl or Pb, HSE06's gap with the coupling was 0.4 to 1.0 eV narrower than the measured one.", "Coordinates of k are in the reciprocal axes of the conventional cell.", "The remaining notes are on the crystal's structure and ground state.", "Without spin–orbit coupling, the gap in r²SCAN+rVV10 of a halide of Tl or Pb is typically about 10% too narrow.", "With spin–orbit coupling a gap in r²SCAN+rVV10 is usually too narrow, so it needn't be nearer the real one than the gap without."], "caution": "Some of these results are doubtful; see the notes after them.", "values": {"refractive_index_at_long_wavelengths": 1.9, "electronic_permittivity": 3.62, "refractive_index_at_589_nm": 1.95, "refractive_index_at_589_nm_by_polarisation": {"along b": 1.92, "along c": 1.93, "perpendicular to the bc plane": 2.01}, "birefringence_at_long_wavelengths": 0.074, "birefringence_at_589_nm": 0.086, "abbe_number": 25, "onset_of_direct_absorption_at_1_per_μm_eV": 4.7, "onset_above_band_gap_eV": 0.08, "onset_of_direct_absorption_at_10_per_μm_eV": 4.95, "direct_absorption_at_589_nm_per_μm": 0, "efficiency_of_an_ideal_solar_cell_0.5_μm_thick_by_direct_absorption_percent": 0.0}, "structure": {"cell": {"a": 15.871, "b": 7.833, "c": 6.838, "beta": 106.87}, "sites": [["Tl", "4i", 0.2613, 0, 0.8351], ["Mg", "2a", 0, 0, 0], ["Mg", "4h", 0, 0.2597, 0.5], ["Br", "4i", 0.098, 0, 0.397], ["Br", "4i", 0.3932, 0, 0.5551], ["Br", "8j", 0.0952, 0.2382, 0.8909]], "relaxed_in": "r²SCAN+rVV10", "starting_structure": "a calculated one from the Alexandria database"}, "ground_state": {"method": "r²SCAN+rVV10", "program": "dft", "energy_above_hull_meV_per_atom": 49, "magnetic_order": "none"}, "notes_on_the_results": {"notes": ["Every transition is moved up by 0.44 eV, which makes the least direct gap 4.64 eV, as in HSE06. The band gap in HSE06 is 4.61 eV, and without phonons nothing is absorbed between the two.", "The transition across r²SCAN+rVV10's least direct gap, at the zone-boundary point k = (1, 0, 0), is allowed: its Kane energy 2|p|²/m is 1.71 eV, as a mean over polarisations.", "Some polarisation reaches 1 per μm at 4.65 eV, and at 4.86 eV all of them do, a spread of 0.22 eV. The first polarisation lies at 53° from c and the last along b, 90° apart.", "Up to 12 eV, the mean ε₂, smoothed by 0.1 eV, has peaks of 5.1 at 6.3 eV and 5.2 at 9.2 eV.", "Spin–orbit coupling, which is left out, narrows the least direct gap by 0.40 eV, and may move the onsets by as much."]}, "run_times": {"this_property": ["HSE06 single point with band energies (13 atoms, 16 k-points, bands at 8 k-points): 28 s on 16 vCPUs (Intel Xeon).", "r²SCAN+rVV10 single point with independent-particle optics (13 atoms, 48 k-points, 127 bands, k·p interpolation between the k-points): 2.0 min on 4 vCPUs (Intel Xeon).", "r²SCAN+rVV10 single point with independent-particle optics (13 atoms, 48 k-points, 1 k-point for the optics, 34 empty bands): 55 s on 4 vCPUs (Intel Xeon).", "Together these used 19 vCPU-minutes."]}}